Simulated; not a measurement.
{"formula": "Pd7AgAs2", "space_group": "I4/mmm", "property": "plasma frequency and Fermi velocity", "method": {"name": "r²SCAN", "program": "The DFT code and BoltzTraP2 26.3.1", "known_error": "In our tests on 28 metals, its plasma frequencies missed the measured ones by 13% in the median and were mostly too high, most of all in the magnets Fe and FeSn, at 1.7 and 2.6 times the measured."}, "notes": ["BoltzTraP2 interpolated the bands from 918 irreducible k-points. The sums over the Fermi surface are at 300 K, without spin–orbit coupling. The plasma frequency is Drude's, unscreened. All electrons are taken to have one mean free path λ, which isn't calculated. Correlations that make electrons heavier are left out."], "structure": {"cell": {"a": 4.029, "c": 19.966}, "sites": [["Pd", "2a", 0, 0, 0], ["Pd", "4d", 0, 0.5, 0.25], ["Pd", "8g", 0, 0.5, 0.1003], ["Ag", "2b", 0, 0, 0.5], ["As", "4e", 0, 0, 0.1706]], "relaxed_in": "r²SCAN", "starting_structure": "a calculated one from the Alexandria database"}, "values": {"plasma_frequency_eV": 4.34, "rms_fermi_velocity_1e5_m_per_s": 5.18, "resistivity_times_mean_free_path_1e-16_ohm_m2": 15.6, "lowest_plasma_frequency_eV": 4.01, "highest_plasma_frequency_eV": 4.95, "resistivity_times_mean_free_path_along_best_axis_1e-16_ohm_m2": 13.1, "resistivity_times_mean_free_path_along_worst_axis_1e-16_ohm_m2": 17.2}, "ground_state": {"method": "r²SCAN", "program": "dft", "energy_above_hull_meV_per_atom": 30, "magnetic_order": "none"}, "notes_on_the_results": {"notes": ["The plasma frequency is 4.01 eV in the ab plane and 4.95 along c, with a root mean square of 4.34. On their own k-mesh, these sums have 0.44 states per eV and atom at the Fermi level.", "The resistivity times λ is 17.2 × 10⁻¹⁶ Ω m² in the ab plane and 13.1 along c, with a harmonic mean of 15.6."]}, "run_times": {"this_property": ["r²SCAN single point with band energies (10 atoms, 288 k-points, bands at 60 k-points): 16 s on 4 vCPUs (AMD EPYC).", "r²SCAN single point with band energies, 6 runs (10 atoms, 288 k-points): from 9 s (bands at 157 k-points) to 23 s (bands at 918 k-points) on 16 vCPUs (AMD EPYC), summing to 1.7 min.", "BoltzTraP2, band interpolation and Boltzmann transport, 4 runs (10 atoms, 6 bands): from 6 s (302 irreducible k-points) to 13 s (918 irreducible k-points) on 4 vCPUs (AMD EPYC), summing to 34 s.", "Together these used 31 vCPU-minutes."]}}